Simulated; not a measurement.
{"formula": "P2O5", "space_group": "Pnma", "property": "quasiparticle band gap", "method": {"name": "G₀W₀ from r²SCAN, without phonons or spin–orbit coupling", "program": "dft", "known_error": "In our tests on 11 crystals to which it gave over 7 eV, G₀W₀ from r²SCAN missed the measured band gap by 0.45 eV on average and by up to 0.9, and was too wide in all five oxides and too narrow in three of four fluorides."}, "notes": ["Excitons absorb light below this gap: by some tens of meV in a covalent semiconductor, by up to several tenths of an eV in an oxide, and by 1 to 4 eV where molecular ions or separate groups, such as NO₂⁻ or VO₄³⁻, hold them.", "The DFT code gives the quasiparticle levels, and our own scripts extrapolate them in plane waves and k-points and interpolate them onto a denser mesh of k-points.", "Coordinates of k are in the reciprocal axes of the conventional cell."], "caution": "Some of these results are doubtful; see the notes after them.", "structure": {"cell": {"a": 9.1, "b": 4.899, "c": 7.108}, "sites": [["P", "4c", 0.0943, 0.25, 0.1581], ["P", "4c", 0.2619, 0.25, 0.7972], ["O", "4c", 0.1425, 0.25, 0.6635], ["O", "4c", 0.2257, 0.25, 0.0146], ["O", "4c", 0.4443, 0.25, 0.4133], ["O", "8d", 0.1299, 0.0017, 0.2905]], "relaxed_in": "r²SCAN+rVV10", "starting_structure": "a measured one from the Crystallography Open Database"}, "values": {"band_gap_eV": 9.4, "gap_type": "indirect, but nearly direct", "valence_top_at": "zone-boundary point k = (0.5, 0, 0.5)", "conduction_bottom_at": "Γ", "least_direct_gap_eV": 9.41, "least_direct_gap_at": "Γ", "numerical_error_eV": 0.07, "quasiparticle_weight_at_valence_top": 0.81, "quasiparticle_weight_at_conduction_bottom": 0.86, "gap_between_the_same_states_in_r²SCAN_eV": 6.22, "gap_between_the_same_states_with_bare_exchange_eV": 17.0}, "measured": ["Measured on P2O5 (amorphous): optical gap 8.6 eV (UV absorption edge)."], "ground_state": {"method": "r²SCAN+rVV10", "program": "dft", "energy_above_hull_meV_per_atom": 0, "band_gap_eV": 6.18, "magnetic_order": "none"}, "notes_on_the_results": {"notes": ["G₀W₀ starts from r²SCAN without rVV10, whose gap on this structure is 6.22 eV.", "Other k-points, in another valley or along a flat band, lie so near an edge in energy that whether the gap is direct is too close to tell. Taken at face value, the valence band is about as high at a point near k = (0, 0, 0.28) as at the zone-boundary point k = (0.5, 0, 0.5).", "On 24 k-points, with the screening and the empty bands cut off at 100 eV, G₀W₀'s gap is an unconverged 9.02 eV. Extrapolating the mesh, from 12 and 24 points, changes that by 0.00 eV. Extrapolating the basis, by runs with harder PAW files and cutoffs of up to 260 eV on a coarser mesh, and by a remainder that is fitted to higher cutoffs in small cells, changes it by +0.38 eV. The numerical error is about ±0.07 eV, mostly from the basis.", "Leaving out phonons usually makes so wide a gap wider than the real one, but G₀W₀ itself can fall short here, and the two errors then partly cancel: against measured gaps with the phonons' narrowing removed, G₀W₀ from r²SCAN was 0.3 eV too narrow in MgO and 0.9 in LiF."]}, "run_times": {"this_property": ["G₀W₀@r²SCAN quasiparticle energies with their ground state, 4 runs (28 atoms): from 18 s (2 k-points, 800 bands, 100 eV screening cutoff) to 69 s (12 k-points, 800 bands, 100 eV screening cutoff) on 4 vCPUs (AMD EPYC), summing to 2.6 min.", "G₀W₀@r²SCAN quasiparticle energies with their ground state, 2 runs (28 atoms): 40 s (24 k-points, 800 bands, 100 eV screening cutoff) and 67 s (2 k-points, 3,097 bands, 260 eV screening cutoff) on 16 vCPUs (AMD EPYC).", "r²SCAN+rVV10 single point with band energies (28 atoms, 36 k-points, bands at 12 k-points): 6 s on 16 vCPUs (AMD EPYC).", "Together these used 41 vCPU-minutes."]}}